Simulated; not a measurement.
{"property": "energy of a planar fault in a random alloy", "host": "Cu", "host_structure": "fcc", "alloy": "Cu(1−x)Ag(x) at x = 0.083", "fault": "intrinsic stacking fault on (1 1 1)", "series": ["The intrinsic stacking fault on (1 1 1) in fcc Cu(1−x)Ag(x)", "The intrinsic stacking fault on (1 1 1) in fcc Cu with a guest on a twelfth of the sites of Cu"], "definition": "The energy is the excess over the same cell before it slips, for each unit of area. It's the mean over six planes, each slipped in turn, with no atoms changing places, and so with no segregation. The alloy is taken as random, in the host's structure, and needn't be stable so.", "method": "r²SCAN, with plane waves and PAW, in a leaning periodic cell of 72 atoms with no vacuum, and one fault in its 13 Å. The cell is a special quasirandom one of our own making, with as many guests in each plane, annealed so that their pairs, and the changes in those on slipping, are near a random alloy's. Its volume and atoms were relaxed. After each slip the atoms and the cell's height relaxed again. The plane waves faded out smoothly about a cutoff of 450 eV, with Gaussian smearing of 0.2 eV, and energies are taken to zero width. It was relaxed on 3×3×2 k-points, and its energy is on 6×6×4. The DFT code's search for lower electronic states ran on each final structure, on the coarser mesh, and included magnetic ones. PBEsol and RPBE repeated every slip as single points on r²SCAN's structures, at 360 and 360 eV. The structures were scaled by 0.997 for PBEsol and 1.027 for RPBE, which brings the pure host to that functional's own volume. There is no spin–orbit coupling, and no vibration or temperature. r²SCAN took 3 such cells, from different seeds, and the energy is their mean. The other methods took the first alone, and add r²SCAN's change from that to the mean. The details below are the first's.", "known_errors": "The changes from the pure host missed their check against six measured alloys, of Cu, Ag, Ni and Ge. All fell, as measured, but five fell too far, and the median error was 91% (19 mJ/m²). In Cu that can take the energy below zero, where the measured ones stay positive. The one semiconductor was GeSi, whose measured change is within its own error. Real alloys needn't be random. Denser k-meshes moved three metallic alloys' energies by about 2 mJ/m² or less, which is up to a third of a small one. Six pure metals in this short cell were within 3 mJ/m² of their own records, which is 16% for Ag. Dilute cells from different seeds can be alike, and then understate the error. ", "fault_energy_mJ_per_m2": {"r2SCAN": 45.4, "PBEsol": 44.9, "RPBE": 34.2}, "agreement": "The methods agree on the sign. They span 11.2, or 27% of their mean size.", "by_cell_r2SCAN_mJ_per_m2": [47.3, 44.6, 44.3], "by_slip_mJ_per_m2": {"r2SCAN": [40.2, 42.4, 45.6, 52.6, 49.2, 53.5], "PBEsol": [40.2, 42.3, 43.3, 54.1, 48.2, 52.5], "RPBE": [30.9, 32.4, 34.7, 40.1, 37.3, 40.8]}, "standard_deviation_of_single_slips_r2SCAN_mJ_per_m2": 5.5, "at_the_fault_r2SCAN": {"on_the_coarser_mesh_mJ_per_m2": 98.6, "expansion_along_the_normal_ang": 0.02, "bonds_across_a_plane": {"Ag–Ag": {"count": 0.3, "mean_ang": 2.684}, "Ag–Cu": {"count": 5.3, "mean_ang": 2.627}, "Cu–Cu": {"count": 30.3, "mean_ang": 2.565}}}, "before_the_slip_r2SCAN": {"a_ang": 3.629, "a_over_the_host's": 1.015, "bonds_in_the_cell": {"Ag–Ag": {"count": 2.0, "mean_ang": 2.698}, "Ag–Cu": {"count": 68.0, "mean_ang": 2.623}, "Cu–Cu": {"count": 362.0, "mean_ang": 2.556}}, "mean_bader_charges_e": {"Cu": 0.01, "Ag": -0.16}, "cell_ang": [[7.699, -4.445, 0.0], [0.0, 8.89, 0.0], [0.0, 0.0, 12.572]], "atoms_ang": ["Cu 1.270 0.751 1.089", "Cu 2.564 2.961 1.057", "Cu 3.814 0.778 1.088", "Cu 5.110 3.030 1.053", "Ag 6.419 0.763 1.039", "Cu 0.049 7.445 1.054", "Cu 1.328 5.163 1.044", "Cu 2.567 -1.522 1.091", "Cu 3.815 5.162 0.988", "Cu 5.075 -1.478 0.996", "Cu 6.437 -3.719 1.009", "Cu 0.005 2.922 1.071", "Cu 2.566 1.483 3.138", "Cu 3.796 3.649 3.149", "Cu 5.104 1.505 3.195", "Cu 6.435 3.642 3.123", "Cu 0.029 5.954 3.191", "Cu 1.302 -0.748 3.136", "Cu 2.509 5.922 3.153", "Cu 3.846 -0.697 3.133", "Ag 5.108 -2.992 3.112", "Cu 6.444 -0.695 3.173", "Cu 0.068 1.457 3.120", "Cu 1.269 3.717 3.130", "Cu -0.014 -0.094 5.164", "Cu 1.367 2.288 5.173", "Cu 2.600 -0.014 5.171", "Cu 3.841 2.205 5.256", "Cu 5.119 0.025 5.243", "Cu 6.403 2.200 5.246", "Cu 0.049 4.515 5.250", "Cu 1.294 6.686 5.255", "Cu 2.579 4.473 5.232", "Cu 3.799 -2.207 5.277", "Cu 5.098 4.350 5.272", "Ag 6.472 -2.231 5.316", "Ag 1.286 0.741 7.261", "Cu 2.604 3.031 7.324", "Cu 3.901 0.732 7.321", "Cu 5.114 2.926 7.343", "Cu 6.411 0.737 7.324", "Cu -0.043 7.349 7.323", "Cu 1.306 5.222 7.336", "Cu 2.590 -1.520 7.333", "Cu 3.848 5.193 7.335", "Cu 5.122 -1.476 7.390", "Cu 6.326 -3.793 7.374", "Cu 0.044 3.093 7.377", "Cu 2.653 1.557 9.408", "Cu 3.874 3.729 9.426", "Cu 5.131 1.479 9.421", "Cu 6.387 3.646 9.424", "Cu -0.011 5.896 9.413", "Cu 1.252 -0.854 9.406", "Cu 2.569 5.928 9.435", "Cu 3.845 -0.745 9.379", "Cu 5.075 -2.954 9.443", "Cu 6.383 -0.693 9.427", "Ag -0.009 1.496 9.497", "Cu 1.340 3.760 9.429", "Cu -0.060 -0.049 11.572", "Cu 1.297 2.296 11.595", "Ag 2.541 0.001 11.512", "Cu 3.893 2.279 11.536", "Cu 5.143 0.000 11.464", "Cu 6.413 2.241 11.473", "Cu 0.018 4.414 11.473", "Cu 1.247 6.592 11.534", "Cu 2.580 4.441 11.511", "Cu 3.848 -2.265 11.511", "Cu 5.139 4.460 11.507", "Cu 6.376 -2.191 11.587"]}, "run_times": ["r²SCAN relaxation of the perfect crystal, in the DFT code (1 atoms): 12 s on 8 vCPUs (AMD EPYC).", "r²SCAN relaxation and single point of the perfect alloy, in the DFT code, 3 runs (72 atoms): 411 to 566 s each on 16 vCPUs (AMD EPYC).", "r²SCAN relaxation and single point of the alloy, slipped on one plane, in the DFT code, 18 runs (72 atoms): 421 to 691 s each on 16 vCPUs (AMD EPYC).", "PBEsol search for the perfect crystal's volume, in the DFT code (1 atoms): 4 s on 8 vCPUs (AMD EPYC).", "PBEsol single points on r²SCAN's structures, in the DFT code, 7 runs (72 atoms): 184 to 246 s each on 16 vCPUs (AMD EPYC).", "RPBE search for the perfect crystal's volume, in the DFT code (1 atoms): 6 s on 8 vCPUs (AMD EPYC).", "RPBE single points on r²SCAN's structures, in the DFT code, 7 runs (72 atoms): 163 to 215 s each on 16 vCPUs (AMD EPYC)."]}